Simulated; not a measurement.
{"guest": "Hf", "face": "θ-CuAl₂(001)", "about": "Hf in place of Al, from the face inwards. That bears on whether it gathers at the face of a growing film of CuAl2, or is buried in it. The face was cut from the crystal with a = 6.04, c = 4.87 Å, with Al outermost.", "method": "Plane-wave PAW DFT in VASP 6.6.1, with its usual datasets at 450 eV. rev-vdW-DF2 made the structures, from the proposals of the learned potential PET-MAD. RPBE, BEEF-vdW and r²SCAN+rVV10 are single points on those, with all lengths scaled to each one's own lattice. The face is an ideal one, in a small cell with no other defect, and energies are electronic unless they say otherwise. The slab is Al48Cu20, 11.9 Å thick with its lowest 24 atoms held, in a cell of 0.73 nm² by 25.7 Å. Its k-mesh is 3×3 for structures and 4×4 shifted for energies, which are extrapolated from a Gaussian smearing of 0.2 eV, and have a dipole correction. The slab's runs have no spin, and each state was tested for a magnet from one start in rev-vdW-DF2. Against rev-vdW-DF2's, lengths are +1.1% in RPBE, +0.4% in BEEF-vdW, -1.1% in r²SCAN+rVV10. The guest is counted from solid Hf, and the atom that it replaces from solid Al, which needn't be in equilibrium with this compound.", "search": "One Al atom was replaced in each of 3 of its planes. At each site, PET-MAD relaxed 32 starts up to 1.5 Å off the site, and DFT the lowest one or two that stayed within 2.4 Å of it and left the other atoms on theirs. Any structure in which whole planes of the film had slid was set aside, even if lower, since these values are for the unfaulted film. The guest may be lower between the atoms, on top of the face, or where a neighbour has filled the site, none of which is sought here, and nor is any barrier.", "known_errors": ["Our check against measurements, mostly quoted ones, had only lone atoms in pure metals, with no halogen and only two on a lattice site. It added the interstitials' zero-point energies. For the deepest H's energy against the enthalpy of solution in the bulk, in 14 cases (H), rev-vdW-DF2 was off by a mean 0.11 eV (24% of their mean size), and by 21% in the changes between them, which met our mark. The first figure is 42% in RPBE, 52% in BEEF-vdW and 23% in r²SCAN+rVV10. For the face's state against the deepest, beside the enthalpy of segregation, in 15 cases (C, S, Si and H), rev-vdW-DF2 was off by a mean 0.29 eV (23% of their mean size), and by 56% in the changes between them, which missed our mark. The first figure is 25% in RPBE, 25% in BEEF-vdW and 30% in r²SCAN+rVV10. Those on a lattice site were off by 0.70 eV (50%) and 0.75 eV (79%), against measurements that we had marked beforehand as weak.", "In random samples, the differences between a case's states and tops moved by a mean 0.01 eV (1% of their mean size) and at most 0.10 eV, in 174 cases, with two more k-points each way in rev-vdW-DF2. Lone atoms' formation energies then moved by a mean 0.01 eV (1% of their mean size) and at most 0.14 eV, in 171 cases. The Bader charges' grid wasn't tested.", "Our DFT code, a second code with its own datasets, differed on the energies between states and tops by a mean 0.02 eV (1% of their mean size) and at most 0.14 eV, in 122 cases, and in r²SCAN+rVV10 by a mean 0.02 eV (1% of their mean size) and at most 0.15 eV, in 122 cases. It didn't repeat the formation energies.", "On lattice sites, a larger slab moved those differences in rev-vdW-DF2 by a mean 0.11 eV (13% of their mean size) and at most 0.53 eV, in 18 cases, and the formation energies by a mean 0.09 eV (5% of their mean size) and at most 0.59 eV, in 20 cases.", "Between the atoms, a larger slab moved those differences in rev-vdW-DF2 by a mean 0.08 eV (4% of their mean size) and at most 0.37 eV, in 9 cases, and the formation energies by a mean 0.05 eV (4% of their mean size) and at most 0.20 eV, in 9 cases.", "With three times the starts, on the same potential, 1 of 119 states and 1 of 15 tops were new or over 0.05 eV lower."], "sites": [{"site_under_the_outermost_atoms_Å": 0.0, "the_guest_lies": "in the site", "formation_energy_eV": {"rev-vdW-DF2": 0.29, "RPBE": 0.2, "BEEF-vdW": 0.19, "r²SCAN+rVV10": 0.13, "range": "0.16 eV, 79% of their mean size", "signs": "agree"}, "energy_over_that_at_4.7_Å_eV": {"rev-vdW-DF2": 0.61, "RPBE": 0.51, "BEEF-vdW": 0.55, "r²SCAN+rVV10": 0.53, "range": "0.10 eV, 18% of their mean size", "signs": "agree"}, "in_rev-vdW-DF2": {"move_off_the_site_Å": 0.61, "height_over_the_clean_face's_outermost_atoms_Å": 0.02, "nearest_neighbours_Å": {"Cu": [2.72, 2.72], "Al": [2.81, 2.82, 2.82, 3.01, 3.03, 3.04]}, "bader_charge_e": 0.85, "largest_move_of_a_film_atom_Å": 0.92, "it_and_its_neighbours_Å": "Hf 0.00 0.00 0.02; Cu -1.34 -2.17 -0.92; Cu -1.33 2.17 -0.92; Al 2.77 0.02 0.52; Al 0.76 -1.36 -2.33; Al 0.76 1.36 -2.33; Al -2.05 0.00 -2.19; Al 0.83 2.91 0.14; Al 0.83 -2.93 0.12"}}, {"site_under_the_outermost_atoms_Å": 2.3, "the_guest_lies": "in the site", "formation_energy_eV": {"rev-vdW-DF2": -0.15, "RPBE": -0.15, "BEEF-vdW": -0.18, "r²SCAN+rVV10": -0.26, "range": "0.11 eV, 59% of their mean size", "signs": "agree"}, "energy_over_that_at_4.7_Å_eV": {"rev-vdW-DF2": 0.17, "RPBE": 0.16, "BEEF-vdW": 0.18, "r²SCAN+rVV10": 0.14, "range": "0.04 eV, 25% of their mean size", "signs": "agree"}, "in_rev-vdW-DF2": {"move_off_the_site_Å": 0.12, "height_over_the_clean_face's_outermost_atoms_Å": -2.21, "nearest_neighbours_Å": {"Cu": [2.67, 2.67, 2.67, 2.67], "Al": [2.85, 2.88, 2.93, 3.01, 3.01, 3.08, 3.08, 3.13, 3.13, 3.22, 3.22]}, "bader_charge_e": 1.06, "largest_move_of_a_film_atom_Å": 0.28, "it_and_its_neighbours_Å": "Hf 0.00 0.00 -2.21; Cu -0.79 2.23 -3.46; Cu -0.79 -2.23 -3.46; Cu -0.68 -2.16 -0.78; Cu -0.68 2.16 -0.78; Al 2.85 0.00 -2.27; Al -1.81 0.00 0.03; Al -1.57 0.00 -4.68; Al 1.55 1.31 0.01; Al 1.55 -1.32 0.01; Al 1.31 -1.34 -4.64; Al 1.31 1.34 -4.65; Al -2.81 -1.37 -2.28; Al -2.81 1.37 -2.28; Al 1.39 -2.90 -2.26; Al 1.39 2.90 -2.26"}}, {"site_under_the_outermost_atoms_Å": 4.7, "the_guest_lies": "in the site", "formation_energy_eV": {"rev-vdW-DF2": -0.32, "RPBE": -0.31, "BEEF-vdW": -0.35, "r²SCAN+rVV10": -0.4, "range": "0.09 eV, 26% of their mean size", "signs": "agree"}, "in_rev-vdW-DF2": {"move_off_the_site_Å": 0.36, "height_over_the_clean_face's_outermost_atoms_Å": -4.69, "nearest_neighbours_Å": {"Cu": [2.73, 2.73, 2.75, 2.75], "Al": [2.83, 2.96, 2.96, 2.97, 3.01, 3.01, 3.01, 3.11, 3.11]}, "bader_charge_e": 1.01, "largest_move_of_a_film_atom_Å": 0.47, "it_and_its_neighbours_Å": "Hf 0.00 0.00 -4.69; Cu 1.09 -2.20 -5.88; Cu 1.08 2.20 -5.88; Cu 1.04 -2.18 -3.37; Cu 1.04 2.18 -3.37; Al -2.82 0.00 -4.62; Al -1.02 -1.35 -7.11; Al -1.02 1.35 -7.11; Al 1.81 0.00 -7.04; Al 1.74 0.00 -2.23; Al -1.10 1.34 -2.22; Al -1.10 -1.34 -2.22; Al -1.08 -2.91 -4.65; Al -1.09 2.91 -4.65"}}], "doubts": ["Some of these results are doubtful; see the notes after them."], "notes_on_the_results": {"doubts": ["The state at 0.0 Å may be a magnet, as its test with spin gave no usable energy."]}, "run_times": ["rev-vdW-DF2 single points on a crystal at several volumes in VASP, 3 runs (1 to 6 atoms): 280 to 532 s each on 16 vCPUs (AMD EPYC, Intel Xeon).", "RPBE single points on a crystal at several volumes in VASP, 3 runs (1 to 6 atoms): 19 to 125 s each on 16 vCPUs (AMD EPYC).", "BEEF-vdW single points on a crystal at several volumes in VASP, 3 runs (1 to 6 atoms): 347 to 625 s each on 16 vCPUs (AMD EPYC).", "r²SCAN+rVV10 single points on a crystal at several volumes in VASP, 3 runs (1 to 6 atoms): 100 to 693 s each on 16 vCPUs (AMD EPYC, Intel Xeon).", "a search with the learned potential PET-MAD, 4 runs (68 atoms): 62 to 71 s each on 16 vCPUs (AMD EPYC, Intel Xeon).", "rev-vdW-DF2 relaxation of a slab in VASP, with the learned potential PET-MAD choosing the steps, 5 runs (68 atoms): 655 to 1,125 s each on 16 vCPUs (AMD EPYC, Intel Xeon).", "rev-vdW-DF2 single point on a slab in VASP, with Bader's charges by critic2, 4 runs (68 atoms): 372 to 528 s each on 16 vCPUs (AMD EPYC, Intel Xeon).", "RPBE, BEEF-vdW and r²SCAN+rVV10 single points on a slab in VASP, 4 runs (68 atoms): 2,288 to 3,505 s each on 16 vCPUs (AMD EPYC).", "rev-vdW-DF2 test for spin in VASP, 4 runs (68 atoms): 2,000 to 6,630 s each on 16 vCPUs (AMD EPYC)."]}